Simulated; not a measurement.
{"formula": "Rb2(OH)Br", "space_group": "P2_1/m", "property": "Raman spectrum", "method": {"name": "harmonic modes at Γ, from force constants by displacements in r²SCAN+rVV10, and Born charges and Raman tensors by perturbation theory in r²SCAN, with Placzek's formula for a powder's areas at 532 nm and 300 K, off resonance", "program": "The DFT code, with our own scripts for the modes, their symmetries and their areas", "known_error": "In our tests on 40 insulators, half of 110 measured Raman lines were met within 1.4%, and nine in ten within 7%; the line of largest area was the one that is measured strongest in 8 of 10 crystals (whose spectra we took from memory), and no efficiency was set against a measured one."}, "notes": ["Strongest means of largest area. Widths aren't calculated, and a narrow line may stand taller.", "Only a few kinds of bond are examined in naming a mode's motion, so it may also stretch others.", "The remaining notes are on the crystal's structure and ground state.", "The gap in r²SCAN+rVV10 is typically 20 to 30% too narrow, by our tests."], "values": {"lines_allowed_by_symmetry": 15, "strongest_line_cm-1": 3750, "strongest_line_percent_of_area": 54, "strongest_line_efficiency_1e-9_per_cm_per_sr": 33, "total_efficiency_1e-9_per_cm_per_sr": 61, "lines": [{"frequency_cm-1": 36, "symmetry": "Bg", "area_percent_of_strongest": null, "kinetic_energy_and_motion": "Rb 51%, Br 45%"}, {"frequency_cm-1": 41, "symmetry": "Ag", "area_percent_of_strongest": null, "kinetic_energy_and_motion": "Rb 60%, Br 35%"}, {"frequency_cm-1": 48, "symmetry": "Ag", "area_percent_of_strongest": null, "kinetic_energy_and_motion": "Rb 62%, Br 33%"}, {"frequency_cm-1": 73, "symmetry": "Bg", "area_percent_of_strongest": "<1", "kinetic_energy_and_motion": "Rb 84%, Br 15%"}, {"frequency_cm-1": 79, "symmetry": "Bg", "area_percent_of_strongest": 1, "kinetic_energy_and_motion": "Rb 57%, Br 40%"}, {"frequency_cm-1": 79, "symmetry": "Ag", "area_percent_of_strongest": 2, "kinetic_energy_and_motion": "Rb 60%, Br 40%"}, {"frequency_cm-1": 94, "symmetry": "Ag", "area_percent_of_strongest": 2, "kinetic_energy_and_motion": "Br 52%, Rb 47%"}, {"frequency_cm-1": 96, "symmetry": "Ag", "area_percent_of_strongest": 4, "kinetic_energy_and_motion": "Rb 80%, Br 17%"}, {"frequency_cm-1": 106, "symmetry": "Ag", "area_percent_of_strongest": 1, "kinetic_energy_and_motion": "Rb 78%, Br 21%"}, {"frequency_cm-1": 187, "symmetry": "Ag", "area_percent_of_strongest": 8, "kinetic_energy_and_motion": "O 86%; shifts OH groups"}, {"frequency_cm-1": 196, "symmetry": "Bg", "area_percent_of_strongest": 4, "kinetic_energy_and_motion": "O 90%; shifts OH groups"}, {"frequency_cm-1": 228, "symmetry": "Ag", "area_percent_of_strongest": 13, "kinetic_energy_and_motion": "O 90%; shifts OH groups"}, {"frequency_cm-1": 524, "symmetry": "Bg", "area_percent_of_strongest": 22, "kinetic_energy_and_motion": "H 97%; turns OH groups"}, {"frequency_cm-1": 579, "symmetry": "Ag", "area_percent_of_strongest": 25, "kinetic_energy_and_motion": "H 96%; turns OH groups"}, {"frequency_cm-1": 3750, "symmetry": "Ag", "area_percent_of_strongest": 100, "kinetic_energy_and_motion": "H 94%; stretches O–H"}], "optical_modes_by_where_symmetry_allows_them": {"Raman": "10Ag + 5Bg", "infrared": "4Au + 8Bu"}, "mean_electronic_permittivity": 2.46}, "structure": {"cell": {"a": 6.848, "b": 4.43, "c": 8.845, "beta": 108.38}, "sites": [["Rb", "2e", 0.207, 0.25, 0.3831], ["Rb", "2e", 0.2175, 0.25, 0.9643], ["O", "2e", 0.808, 0.25, 0.8291], ["H", "2e", 0.6595, 0.25, 0.7886], ["Br", "2e", 0.6764, 0.25, 0.3016]], "relaxed_in": "r²SCAN+rVV10", "starting_structure": "a calculated one from the Materials Project"}, "ground_state": {"method": "r²SCAN+rVV10", "program": "dft", "energy_above_hull_meV_per_atom": 9, "magnetic_order": "none"}, "notes_on_the_results": {"notes": ["Its lines under 50 cm⁻¹ aren't counted among the strongest, in the shares or in the efficiencies. They lie close to the laser's own line, and their areas go nearly as the inverse square of an unsure frequency. As calculated, and in percent of the strongest line above 50 cm⁻¹, those areas are 33 at 36, 12 at 41 and 9 at 48 cm⁻¹.", "In the vibration at 3750 cm⁻¹, with the largest move of an atom taken as 0.1 Å, the first-order changes of length include +0.11 Å for O–H (0.97 Å long).", "A separate calculation of its harmonic spectrum, by frozen waves, found no imaginary mode at its own wavevectors."]}, "run_times": {"this_property": ["r²SCAN+rVV10 finite-difference Γ-point phonons with their ground state (10 atoms, 36 k-points): 47 s on 16 vCPUs (AMD EPYC).", "r²SCAN DFPT permittivity and Born charges with their ground state (10 atoms, 36 k-points, further k-points of its own for the field's response): 10 s on 16 vCPUs (AMD EPYC).", "r²SCAN DFPT Raman tensors and χ⁽²⁾ with their ground state (10 atoms, 24 k-points, 72-point k-mesh for the density and further k-points of its own for the field's response): 1.7 min on 16 vCPUs (Intel Xeon).", "Together these used 42 vCPU-minutes."]}}